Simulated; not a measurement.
{"material": "amorphous SiO₂/largely crystalline HfO₂ with an oxide layer of 50% Nb and 50% Tl", "family": "dipole layers between amorphous silica and largely crystalline hafnia", "design": {"dopant": "Nb", "codopant": "Tl", "share": 50}, "added_cations_1e14_per_cm2": {"Nb": 3.63, "Tl": 3.63}, "method": "Learned potentials made this structure. NEP89 quenched the two films, and PET-MAD relaxed them, and then, with every mass set to 25 u, melted the middle of the stack at 5000 K, held it at 3200 K for 4.5 ps, cooled it to 1400 K in 9 ps and then to 100 K, and relaxed it. r²SCAN at 500 eV (PAW, Γ point, dipole correction) then relaxed it for up to 12 steps, towards 0.12 eV/Å. Atoms tagged 0 stayed where the potentials put them, and those tagged 2 moved as one body. The undoped stacks' and crystalline oxides' values were calculated beforehand in the DFT code, with the same PAW files. A threshold shift is the vacuum step of a blank, which is the same stack with a layer of HfO₂, less this stack's.", "check_against_measurements": "This method missed its check: for six elements, differences between mean shifts were 0.32 V off, where 0.25 was allowed and predicting no change gives 0.44. That supports a large change's direction, and not its size. The other quantities are unchecked. No measured shift was compared for Nb. No measured shift was compared for Tl.", "limits": "There is no silicon channel, gate metal or fixed charge, and the layer was put at the interface by hand. The potentials have no explicit long-range electrostatics. PET-MAD's energies favour large dipoles more than r²SCAN's do, so it probably exaggerates differences between layers. The slab's free faces can set its gap. The melt's height is fixed by an assumed volume for each oxide, which the added thickness mostly repeats.", "note": "This is one small glass. Its step scatters from glass to glass by 0.6 to 1.2 V, depending on the layer, so only the mean of many is a prediction. A state's shares are as the DFT code divides it among the atoms, and another division would give other shares.", "zero_of_the_shifts": "The blank only adds HfO₂ to HfO₂, which should shift nothing, yet its vacuum step lies 0.26 ± 0.05 V from that of the stack with no layer, for an unknown cause. So the zero of these shifts is unsure by about that much, and those from the blank were mostly more negative than the measured ones.", "threshold_shift_of_all_cells_V": {"mean": -0.577, "standard_error": 0.077, "cells": 125, "mean_from_the_stack_with_no_layer": -0.313}, "r2SCAN": {"vacuum_step_hafnia_less_silica_eV": -2.48, "slab_gap_eV": 2.434, "highest_filled_state_shares": {"O": 0.79, "Si": 0.03, "Hf": 0.0, "Tl": 0.17, "Nb": 0.0}, "lowest_empty_state_shares": {"O": 0.34, "Si": 0.0, "Hf": 0.1, "Tl": 0.02, "Nb": 0.54}, "threshold_shift_V": 0.095, "largest_force_left_eV_per_angstrom": 0.084, "dopants": {"Nb": {"effective_coordination_number": 4.72, "oxygen_bond_angstrom": 1.929, "share_of_its_oxygens_on_Si": 0.2, "share_of_its_oxygens_on_Hf": 0.65}, "Tl": {"effective_coordination_number": 4.81, "oxygen_bond_angstrom": 2.837, "share_of_its_oxygens_on_Si": 0.4, "share_of_its_oxygens_on_Hf": 0.5}}, "Si_O_Si_bridges": 46, "oxygens_on_one_Si": 5, "O_O_bonds": 0}, "structure_from_the_learned_potentials": {"cell_angstrom": [10.5, 10.5, 30.0], "elements": "O Si Si Si O O O Si O O O Si Si O Si O Si Si Si O Si O O Si O O O Si Si O O O O O Si O O Si O O Si O O O O Si O O Si O O O O Si O Si O O O Si Si O O Si O O O O O O O O Hf O O Hf O O O O Hf O O Hf Hf O Hf O O O Hf O Hf O O O O O Hf O Hf O O O Hf O O Hf O O Hf Hf O O Hf O O O O Hf Hf O O O O Hf O Hf O O Hf O O O Hf O O O Hf O Hf O O Hf O Tl O Nb O O Nb O O O O Tl Tl O Nb Tl O O O Nb", "tags": "11100011111001000110111001011001110001011000001100101011000001110010000121212211121221122211111221212111221211112122221122111122221211222222112111111111111111111111", "positions_angstrom": [[1.332, 3.374, 11.749], [4.536, 4.268, 11.663], [6.627, 7.032, 9.438], [1.159, 3.825, 6.259], [6.919, 7.622, 6.275], [6.469, 1.469, 6.496], [10.2, 4.248, 10.224], [10.238, 3.854, 11.848], [10.294, 10.376, 12.796], [7.882, 0.603, 11.456], [4.726, 7.987, 13.255], [8.874, 3.632, 6.585], [10.361, 4.846, 8.76], [6.647, 0.048, 19.038], [3.841, 4.795, 6.063], [1.033, 4.197, 7.846], [7.846, 0.888, 7.174], [7.08, 1.221, 10.132], [3.937, 0.206, 10.373], [4.77, 3.497, 5.664], [7.339, 4.228, 10.844], [10.228, 0.859, 10.423], [2.42, 9.373, 13.607], [8.081, 8.376, 7.159], [1.217, 0.791, 8.496], [8.519, 4.575, 11.912], [1.856, 8.238, 7.677], [4.077, 9.478, 13.328], [0.759, 10.344, 9.717], [8.982, 2.022, 6.878], [10.392, 9.069, 9.129], [6.09, 3.933, 11.831], [4.299, 10.043, 11.844], [6.941, 6.56, 12.961], [2.26, 1.358, 7.393], [3.602, 4.779, 7.662], [3.718, 9.927, 8.887], [9.455, 0.916, 11.815], [2.317, 4.683, 5.471], [7.526, 2.817, 10.1], [2.494, 2.343, 12.054], [7.567, 8.204, 8.718], [1.594, 2.268, 6.245], [10.159, 4.002, 5.633], [4.715, 6.122, 5.742], [6.066, 3.047, 6.547], [5.908, 7.643, 10.776], [5.492, 0.9, 10.126], [0.318, 7.854, 8.152], [0.245, 6.421, 8.926], [1.935, 9.79, 10.659], [8.157, 9.908, 6.618], [1.99, 1.379, 13.283], [4.162, 3.597, 8.605], [10.443, 4.993, 13.087], [5.546, 7.015, 12.254], [7.372, 3.883, 6.023], [3.384, 2.216, 8.206], [7.768, 0.681, 8.759], [3.17, 9.232, 7.51], [5.41, 7.195, 6.751], [4.061, 4.082, 10.125], [7.228, 5.584, 9.937], [1.199, 10.5, 13.638], [5.585, 6.609, 8.266], [2.811, 0.039, 6.617], [3.065, 1.553, 10.775], [9.612, 7.793, 7.032], [8.996, 4.578, 7.907], [4.389, 8.449, 6.819], [5.712, 3.369, 8.119], [4.431, 5.833, 12.051], [4.138, 0.04, 24.1], [1.712, 7.119, 18.898], [5.61, 0.041, 22.716], [2.963, 0.008, 20.418], [2.846, 8.798, 24.473], [8.13, 7.04, 22.521], [10.48, 1.721, 17.055], [6.957, 8.761, 20.786], [5.955, 10.306, 16.284], [8.134, 3.54, 22.522], [9.651, 6.998, 18.802], [4.138, 3.541, 24.103], [6.722, 5.294, 23.007], [4.587, 9.621, 17.641], [8.402, 3.547, 20.42], [5.605, 7.042, 22.713], [0.039, 1.79, 24.524], [0.039, 8.792, 24.526], [5.797, 2.003, 18.977], [6.993, 5.254, 20.904], [0.397, 1.857, 19.102], [9.478, 1.722, 20.561], [6.953, 6.959, 19.036], [2.885, 0.042, 22.515], [5.286, 8.79, 24.529], [4.241, 8.932, 20.243], [9.39, 3.54, 24.104], [9.53, 10.494, 18.67], [1.472, 5.295, 23.002], [1.731, 3.528, 18.87], [1.761, 5.286, 20.789], [1.731, 1.817, 20.838], [1.475, 1.793, 23.0], [0.354, 7.044, 22.711], [0.273, 5.53, 16.983], [6.725, 1.791, 23.009], [4.185, 1.596, 20.156], [5.832, 1.652, 16.992], [0.377, 8.774, 19.16], [8.364, 7.032, 20.462], [5.61, 3.542, 22.716], [7.946, 5.717, 16.849], [1.474, 8.793, 22.999], [0.359, 0.043, 22.71], [0.037, 5.292, 24.526], [5.284, 5.292, 24.529], [9.533, 5.317, 20.667], [3.098, 3.537, 20.339], [9.388, 7.042, 24.103], [8.136, 0.035, 22.523], [9.752, 3.586, 18.886], [9.359, 6.978, 14.797], [4.256, 5.344, 20.702], [8.211, 0.038, 20.379], [2.883, 3.543, 22.519], [9.393, 0.039, 24.102], [8.097, 5.294, 24.477], [8.099, 1.793, 24.478], [3.137, 7.097, 20.345], [2.843, 5.297, 24.472], [9.485, 8.817, 20.608], [1.609, 10.495, 18.903], [6.724, 8.792, 23.006], [2.878, 7.051, 22.517], [0.358, 3.544, 22.711], [2.846, 1.794, 24.472], [4.135, 7.043, 24.101], [5.287, 1.791, 24.529], [5.699, 5.302, 19.312], [1.722, 8.765, 20.867], [8.097, 8.791, 24.479], [0.457, 5.248, 19.15], [10.321, 8.685, 17.046], [1.196, 3.72, 15.15], [4.535, 6.961, 18.717], [9.388, 6.726, 16.703], [9.517, 7.468, 11.927], [9.601, 2.416, 12.417], [9.815, 0.043, 16.565], [8.105, 0.225, 15.931], [3.7, 3.295, 12.639], [6.815, 8.669, 17.188], [4.522, 3.686, 18.822], [7.691, 3.29, 15.997], [2.93, 7.976, 16.531], [0.627, 10.481, 15.16], [5.85, 8.623, 18.846], [1.684, 7.428, 11.419], [6.973, 1.855, 20.815], [4.839, 10.156, 14.611], [7.04, 3.64, 18.879], [8.899, 6.305, 13.033]]}, "structure_after_r2SCAN": {"cell_angstrom": [10.5, 10.5, 30.0], "elements": "O Si Si Si O O O Si O O O Si Si O Si O Si Si Si O Si O O Si O O O Si Si O O O O O Si O O Si O O Si O O O O Si O O Si O O O O Si O Si O O O Si Si O O Si O O O O O O O O Hf O O Hf O O O O Hf O O Hf Hf O Hf O O O Hf O Hf O O O O O Hf O Hf O O O Hf O O Hf O O Hf Hf O O Hf O O O O Hf Hf O O O O Hf O Hf O O Hf O O O Hf O O O Hf O Hf O O Hf O Tl O Nb O O Nb O O O O Tl Tl O Nb Tl O O O Nb", "tags": "11100011111001000110111001011001110001011000001100101011000001110010000121212211121221122211111221212111221211112122221122111122221211222222112111111111111111111111", "positions_angstrom": [[1.369, 3.386, 11.733], [4.552, 4.246, 11.644], [6.632, 7.035, 9.422], [1.159, 3.825, 6.259], [6.919, 7.622, 6.275], [6.469, 1.469, 6.496], [10.218, 4.241, 10.217], [10.266, 3.873, 11.832], [10.229, 10.385, 12.74], [7.851, 0.681, 11.468], [4.723, 7.993, 13.21], [8.874, 3.632, 6.585], [10.361, 4.846, 8.76], [6.208, 0.177, 18.656], [3.841, 4.795, 6.063], [1.033, 4.197, 7.846], [7.846, 0.888, 7.174], [7.134, 1.289, 10.106], [4.059, 0.285, 10.266], [4.77, 3.497, 5.664], [7.374, 4.243, 10.798], [10.15, 0.927, 10.362], [2.403, 9.33, 13.436], [8.081, 8.376, 7.159], [1.217, 0.791, 8.496], [8.527, 4.557, 11.897], [1.856, 8.238, 7.677], [4.043, 9.464, 13.118], [0.694, 10.371, 9.72], [8.982, 2.022, 6.878], [10.392, 9.069, 9.129], [6.105, 3.895, 11.737], [4.311, 9.917, 11.615], [6.957, 6.574, 12.9], [2.26, 1.358, 7.393], [3.602, 4.779, 7.662], [3.718, 9.927, 8.887], [9.436, 0.965, 11.785], [2.317, 4.683, 5.471], [7.611, 2.858, 10.028], [2.518, 2.33, 12.004], [7.567, 8.204, 8.718], [1.594, 2.268, 6.245], [10.159, 4.002, 5.633], [4.715, 6.122, 5.742], [6.066, 3.047, 6.547], [5.874, 7.619, 10.745], [5.537, 1.018, 10.079], [0.318, 7.854, 8.152], [0.245, 6.421, 8.926], [1.736, 9.802, 10.773], [8.157, 9.908, 6.618], [1.995, 1.35, 13.199], [4.162, 3.597, 8.605], [10.474, 5.061, 13.012], [5.548, 7.002, 12.227], [7.372, 3.883, 6.023], [3.384, 2.216, 8.206], [7.768, 0.681, 8.759], [3.17, 9.232, 7.51], [5.41, 7.195, 6.751], [4.034, 4.085, 10.121], [7.265, 5.606, 9.918], [1.189, 10.472, 13.486], [5.585, 6.609, 8.266], [2.811, 0.039, 6.617], [3.091, 1.524, 10.735], [9.612, 7.793, 7.032], [8.996, 4.578, 7.907], [4.389, 8.449, 6.819], [5.712, 3.369, 8.119], [4.454, 5.792, 12.091], [3.66, 0.137, 23.686], [1.276, 7.21, 18.527], [5.132, 0.138, 22.301], [2.52, 0.11, 20.01], [2.367, 8.895, 24.058], [7.652, 7.136, 22.106], [10.159, 1.846, 16.657], [6.48, 8.82, 20.336], [5.81, 10.445, 15.958], [7.656, 3.637, 22.108], [9.23, 7.086, 18.422], [3.66, 3.638, 23.688], [6.244, 5.39, 22.592], [4.312, 9.628, 17.139], [7.935, 3.646, 20.016], [5.127, 7.139, 22.298], [-0.439, 1.887, 24.109], [-0.44, 8.889, 24.111], [5.36, 2.126, 18.564], [6.518, 5.345, 20.508], [-0.051, 1.954, 18.722], [9.01, 1.823, 20.176], [6.542, 6.964, 18.584], [2.407, 0.139, 22.1], [4.808, 8.886, 24.114], [3.767, 9.05, 19.807], [8.912, 3.637, 23.689], [9.133, 10.635, 18.268], [0.994, 5.392, 22.587], [1.288, 3.623, 18.468], [1.296, 5.368, 20.399], [1.262, 1.918, 20.436], [0.997, 1.89, 22.585], [-0.124, 7.141, 22.296], [-0.108, 5.559, 16.637], [6.247, 1.888, 22.594], [3.717, 1.692, 19.719], [5.55, 1.77, 16.615], [-0.057, 8.871, 18.8], [7.903, 7.114, 20.039], [5.132, 3.639, 22.302], [7.599, 5.978, 16.199], [0.996, 8.89, 22.584], [-0.119, 0.139, 22.295], [-0.441, 5.389, 24.111], [4.805, 5.389, 24.114], [9.066, 5.404, 20.272], [2.643, 3.63, 19.926], [8.91, 7.138, 23.688], [7.658, 0.132, 22.108], [9.293, 3.667, 18.486], [9.434, 7.258, 14.476], [3.784, 5.439, 20.299], [7.772, 0.146, 19.953], [2.405, 3.64, 22.104], [8.915, 0.136, 23.688], [7.618, 5.39, 24.062], [7.621, 1.89, 24.063], [2.7, 7.213, 19.938], [2.365, 5.394, 24.058], [9.001, 8.921, 20.201], [1.186, 10.584, 18.492], [6.246, 8.888, 22.592], [2.4, 7.148, 22.102], [-0.12, 3.64, 22.296], [2.368, 1.891, 24.057], [3.657, 7.14, 23.687], [4.809, 1.888, 24.114], [5.231, 5.392, 18.912], [1.26, 8.872, 20.476], [7.618, 8.888, 24.064], [0.012, 5.333, 18.765], [9.978, 8.785, 16.73], [1.268, 3.866, 14.992], [4.115, 7.069, 18.332], [9.113, 6.868, 16.309], [9.46, 7.418, 11.586], [9.647, 2.437, 12.434], [9.609, 0.136, 16.168], [7.93, 0.281, 15.469], [3.74, 3.244, 12.615], [6.65, 8.818, 16.936], [4.062, 3.782, 18.412], [7.712, 3.449, 15.81], [2.489, 8.109, 16.074], [0.675, 10.44, 15.037], [5.465, 8.676, 18.405], [1.713, 7.434, 11.24], [6.502, 1.982, 20.407], [4.769, 10.318, 14.284], [6.601, 3.768, 18.458], [8.914, 6.375, 12.835]]}, "run_times": ["melt and quench of 2 cells with the learned potential PET-MAD, 64 runs (164 atoms): 2,164 to 11,485 s each on 4 vCPUs (AMD EPYC, Intel Xeon).", "r²SCAN relaxation, 126 runs (164 atoms): 118 to 1,470 s each on 16 vCPUs (AMD EPYC, Intel Xeon).", "HSE06 single point, 4 runs (164 atoms): 446 to 1,003 s each on 16 vCPUs (AMD EPYC, Intel Xeon)."]}